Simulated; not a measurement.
{"formula": "Ba3Ag2P4", "space_group": "C2/m", "property": "electric field gradients and quadrupole couplings", "method": {"name": "r²SCAN+rVV10", "program": "dft", "known_error": "In our tests on 74 crystals, 83 quadrupole couplings of various elements lay typically 10% from the measured ones, and within 25% four times in five, though small ones can be far off."}, "notes": ["The gradients are for atoms at rest. Vzz is the tensor's principal value of largest size. A coupling is the size of eQVzz/h, for the isotope's tabulated quadrupole moment Q (Stone, IAEA, INDC(NDS)-0833, 2021). A site's number counts its element's sites in the structure's order."], "caution": "Some of these results are doubtful; see the notes after them.", "structure": {"cell": {"a": 11.704, "b": 4.495, "c": 8.564, "beta": 95.09}, "sites": [["Ba", "2a", 0, 0, 0], ["Ba", "4i", 0.3359, 0, 0.3272], ["Ag", "4i", 0.3864, 0, 0.7236], ["P", "4i", 0.0578, 0, 0.399], ["P", "4i", 0.2736, 0, 0.9597]], "relaxed_in": "r²SCAN+rVV10", "starting_structure": "a calculated one from the Alexandria database"}, "values": {"sites": {"Ba1": {"Vzz_1e21_V_per_m2": -7.75, "asymmetry": 0.23, "Vzz_axis": "at 15° to its shortest bond (to P)", "isotope": "137Ba", "quadrupole_coupling_size_MHz": 44.2, "highest_NQR_line_MHz": 22.3}, "Ba2": {"Vzz_1e21_V_per_m2": -5.16, "asymmetry": 0.22, "Vzz_axis": "at 16° to its shortest bond (to P)", "isotope": "137Ba", "quadrupole_coupling_size_MHz": 29.5, "highest_NQR_line_MHz": 14.9}, "Ag": {"Vzz_1e21_V_per_m2": 16.7, "asymmetry": 0.19}, "P1": {"Vzz_1e21_V_per_m2": 8.93, "asymmetry": 0.77}, "P2": {"Vzz_1e21_V_per_m2": 9.92, "asymmetry": 0.72}}}, "ground_state": {"method": "r²SCAN+rVV10", "program": "dft", "energy_above_hull_meV_per_atom": 85, "magnetic_order": "none"}, "notes_on_the_results": {"notes": ["At Ag, P1 and P2, a coarser mesh of k-points may change the gradient by up to a quarter, or by 0.04 × 10²¹ V/m² where it is small."]}, "run_times": {"this_property": ["r²SCAN+rVV10 single point with electric field gradients, 2 runs (9 atoms): 19 s (810 k-points) and 32 s (1,920 k-points) on 16 vCPUs (AMD EPYC)."]}}